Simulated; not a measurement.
{"formula": "SrAg9Zn3", "space_group": "C2/m", "property": "relaxed structure and formation energy", "method": {"name": "r²SCAN", "program": "dft", "known_error": "On alloys and other crystals with few anions or none in our tests, it missed measured formation enthalpies by 0.05 eV per atom and volumes by 1.5% on average. Its competing phases and elements may have used any of our builds. Put on one zero, their energies agreed within 0.13 meV per atom in nine of ten, but about one magnetic run in fifty ended in another state."}, "notes": ["A learned potential took the relaxation's first steps, and DFT finished it. No distortion of lower symmetry was looked for, except any that an order of spins or orbitals brings, so the crystal may be unstable against one.", "The hull is built from a list of measured and predicted phases of these elements, in the same method. Most of those were relaxed by a learned potential and then loosely by DFT, which in a few left the potential's cell as it was.", "In our tests the cohesive energies of 22 transition metals missed by 0.4 eV per atom on average, and a compound carries its elements' errors in proportion.", "The states at the Fermi level are averaged over about 0.1 eV.", "A label such as Ag1 counts that element's sites, in the structure's order.", "The formation energy is relative to fcc Sr (ferromagnetic in r²SCAN, unlike the real metal; the moments lower that metal by about 8 meV per Sr atom), fcc Ag and hcp Zn.", "Our list of phases has no other structure of this formula, so none was compared."], "values": {"formation_energy_eV_per_atom": -0.123, "energy_above_hull_meV_per_atom": 0, "cohesive_energy_eV_per_atom": 2.59, "band_gap_eV": 0.0, "states_at_fermi_level_per_eV_per_atom": 0.31, "unenhanced_sommerfeld_coefficient_mJ_per_K2_per_mol_of_atoms": 0.73, "density_g_per_cm3": 8.8, "volume_Å3_per_atom": 18.21, "magnetic_order": "none", "dimensions_of_bonding": 3, "is_polar": false, "nearest_neighbours_Å": {"Ag–Zn": 2.63, "Zn–Zn": 2.63, "Ag–Ag": 2.81, "Sr–Ag": 3.35}, "neighbours": {"Sr": "14 Ag at 3.35 to 3.52 Å and 6 Zn at 3.63 Å", "Ag1": "2 Zn at 2.63 Å, 8 Ag (4 at 2.82 and 4 at 2.88 Å) and 2 Sr at 3.52 Å [icosahedron]", "Ag2": "3 Zn (1 at 2.66, 1 at 2.70 and 1 at 2.72 Å), 7 Ag at 2.82 to 3.05 Å and 2 Sr at 3.36 and 3.39 Å [distorted icosahedron]", "Ag3": "9 Ag at 2.81 to 3.26 Å, 3 Zn (2 at 2.82 and 1 at 3.01 Å) and 1 Sr at 3.35 Å", "Zn1": "10 Ag (2 at 2.63, 4 at 2.66 and 4 at 3.01 Å) and 2 Sr at 3.63 Å [icosahedron]", "Zn2": "2 Zn at 2.63 Å, 8 Ag (2 at 2.70, 2 at 2.72 and 4 at 2.82 Å) and 2 Sr at 3.63 Å [icosahedron]"}, "lowest_mixture_of_other_formulas": [{"formula": "SrAg8Zn4", "space_group": "I4/mmm", "share_of_atoms": 0.75, "formation_energy_eV_per_atom": -0.135, "structure_is_from": "OQMD"}, {"formula": "Ag", "share_of_atoms": 0.135}, {"formula": "SrAg5", "space_group": "P6/mmm", "share_of_atoms": 0.115, "formation_energy_eV_per_atom": -0.181, "structure_is_from": "the Materials Project"}], "energy_above_that_mixture_meV_per_atom": -1}, "structure": {"cell": {"a": 5.267, "b": 13.549, "c": 7.034, "beta": 109.4}, "sites": [["Sr", "2a", 0, 0, 0], ["Ag", "2c", 0, 0, 0.5], ["Ag", "8j", 0.0946, 0.3874, 0.2207], ["Ag", "8j", 0.1552, 0.1792, 0.3471], ["Zn", "2d", 0, 0.5, 0.5], ["Zn", "4e", 0.25, 0.25, 0]], "relaxed_in": "r²SCAN", "before_relaxation": {"source": "a calculated one from the Alexandria database", "space_group": "C2/m", "cell": {"a": 5.365, "b": 13.615, "c": 7.106, "beta": 109.18}, "sites": [["Sr", "2a", 0, 0, 0], ["Ag", "2c", 0, 0, 0.5], ["Ag", "8j", 0.0935, 0.3882, 0.2196], ["Ag", "8j", 0.1522, 0.1794, 0.3455], ["Zn", "2d", 0, 0.5, 0.5], ["Zn", "4e", 0.25, 0.25, 0]]}}, "notes_on_the_results": {"notes": ["The relaxed crystal is itself among the listed phases, one from Alexandria.", "No lower state came from starting with parallel spins."]}, "run_times": {"relaxation_and_ground_state": ["The learned potential PET-MAD, first guess at the structure, which DFT may not use (13 atoms): 9 s on 4 vCPUs (AMD EPYC).", "r²SCAN single point, 2 runs (13 atoms): 21 s (160 k-points, light settings) and 25 s (48 k-points, spin-polarised) on 4 vCPUs (AMD EPYC).", "r²SCAN single point, 3 runs (13 atoms): from 13 s (160 k-points, spin-polarised, light settings) to 16 s (420 k-points) on 16 vCPUs (AMD EPYC), summing to 43 s.", "r²SCAN relaxation, 2 runs (13 atoms, 4 steps): 17 s (192 k-points) and 32 s (420 k-points) on 16 vCPUs (AMD EPYC).", "r²SCAN single point with band energies (13 atoms, 240 k-points, bands at 294 k-points): 19 s on 16 vCPUs (AMD EPYC).", "Together these used 33 vCPU-minutes."]}}